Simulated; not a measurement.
{"formula": "KAs4O6Br", "space_group": "P6/mmm", "property": "spin–orbit splittings at the band edges", "method": {"name": "r²SCAN with spin–orbit coupling", "program": "dft", "known_error": "In our tests on 11 semiconductors with no atom heavier than tellurium, r²SCAN's split-off energies were typically 5% under the measured ones (in Carrier and Wei, arXiv:cond-mat/0403409), while its gaps are usually too narrow, and its spin splittings have had only one test against measurement (Sakano et al., arXiv:1205.3005)."}, "notes": ["The bands, and so the gap, were made self-consistent with spin–orbit coupling, with no atom moved.", "The crystal has an inversion, which with time reversal keeps every level twofold, so no band's spins are split.", "The remaining notes are on the crystal's structure and ground state.", "The gap in r²SCAN+rVV10 is typically 20 to 30% too narrow, by our tests."], "structure": {"cell": {"a": 5.252, "c": 8.805}, "sites": [["K", "1a", 0, 0, 0], ["As", "4h", "1/3", "2/3", 0.2908], ["O", "6i", 0.5, 0, 0.1799], ["Br", "1b", 0, 0, 0.5]], "relaxed_in": "r²SCAN+rVV10", "starting_structure": "a measured one from the Crystallography Open Database"}, "values": {"r²SCAN_gap_without_the_coupling_eV": 3.69, "r²SCAN_gap_with_the_coupling_eV": 3.63, "valence_top_at": "L", "conduction_bottom_at": "Γ", "valence_spin_splitting_meV": 0, "valence_spin_splitting_coefficient_α_eV_Å": 0, "conduction_spin_splitting_meV": 0, "conduction_spin_splitting_coefficient_α_eV_Å": 0}, "ground_state": {"method": "r²SCAN+rVV10", "program": "dft", "energy_above_hull_meV_per_atom": 0, "magnetic_order": "none"}, "notes_on_the_results": {"notes": ["Without the coupling, the conduction edge at Γ has three levels within 1.0 meV. With it, the second pair of levels there lies 39 meV higher than the first, and the third 85 meV higher. The closest fit to one threefold level has a split-off energy of 62 meV. That doesn't count as a value, since the fit misses one of the levels by 23 meV.", "Without the coupling, the valence edge isn't a threefold level that lies clear of the other bands, so it gets no split-off energy."]}, "run_times": {"this_property": ["r²SCAN single point, 2 runs (12 atoms): 6 s (75 k-points) and 7 s (245 k-points) on 4 vCPUs (AMD EPYC).", "r²SCAN single point with band energies, 2 runs (12 atoms, 75 k-points): 9 s (bands at 49 k-points) and 10 s (bands at 32 k-points) on 4 vCPUs (AMD EPYC).", "r²SCAN+SOC single point with band energies (12 atoms, 75 k-points, with a search for the band edges over many further k-points): 11 s on 16 vCPUs (AMD EPYC).", "Together these used 5.1 vCPU-minutes."]}}